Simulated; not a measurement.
{"formula": "Rh2TiGa", "space_group": "Fm-3m", "property": "relaxed structure and formation energy", "method": {"name": "r²SCAN", "program": "dft", "known_error": "On alloys and other crystals with few anions or none in our tests, it missed measured formation enthalpies by 0.05 eV per atom and volumes by 1.5% on average. Its competing phases and elements may have used any of our builds. Put on one zero, their energies agreed within 0.13 meV per atom in nine of ten, but about one magnetic run in fifty ended in another state."}, "notes": ["A learned potential took the relaxation's first steps, and DFT finished it. No distortion of lower symmetry was looked for, except any that an order of spins or orbitals brings, so the crystal may be unstable against one.", "The hull is built from a list of measured and predicted phases of these elements, in the same method. Most of those were relaxed by a learned potential and then loosely by DFT, which in a few left the potential's cell as it was.", "In our tests the cohesive energies of 22 transition metals missed by 0.4 eV per atom on average, and a compound carries its elements' errors in proportion.", "The states at the Fermi level are averaged over about 0.1 eV.", "The formation energy is relative to fcc Rh, ω-Ti (lower in r²SCAN than its usual form) and α-Ga.", "The relaxed crystal is itself among the listed phases, one from the Materials Project."], "structure": {"cell": {"a": 6.08}, "sites": [["Rh", "8c", 0.25, 0.25, 0.25], ["Ti", "4a", 0, 0, 0], ["Ga", "4b", 0.5, 0.5, 0.5]], "relaxed_in": "r²SCAN", "before_relaxation": {"source": "a calculated one from the Open Quantum Materials Database", "space_group": "Fm-3m", "cell": {"a": 6.124}, "sites": [["Rh", "8c", 0.25, 0.25, 0.25], ["Ti", "4a", 0, 0, 0], ["Ga", "4b", 0.5, 0.5, 0.5]]}}, "values": {"formation_energy_eV_per_atom": -0.916, "energy_above_hull_meV_per_atom": 36, "cohesive_energy_eV_per_atom": 5.52, "band_gap_eV": 0.0, "states_at_fermi_level_per_eV_per_atom": 0.73, "unenhanced_sommerfeld_coefficient_mJ_per_K2_per_mol_of_atoms": 1.71, "density_g_per_cm3": 9.56, "volume_Å3_per_atom": 14.05, "magnetic_order": "none", "dimensions_of_bonding": 3, "is_polar": false, "nearest_neighbours_Å": {"Rh–Ga": 2.63, "Rh–Ti": 2.63}, "neighbours": {"Rh": "4 Ti at 2.63 Å, 4 Ga at 2.63 Å and 6 Rh at 3.04 Å", "Ti": "8 Rh at 2.63 Å and 6 Ga at 3.04 Å", "Ga": "8 Rh at 2.63 Å and 6 Ti at 3.04 Å"}, "lowest_mixture_of_other_formulas": [{"formula": "TiRh4Ga3", "space_group": "P4/mmm", "share_of_atoms": 0.571, "formation_energy_eV_per_atom": -0.831, "structure_is_from": "Alexandria"}, {"formula": "Ti5Rh6Ga", "space_group": "Immm", "share_of_atoms": 0.429, "formation_energy_eV_per_atom": -0.84, "structure_is_from": "Alexandria"}], "energy_above_that_mixture_meV_per_atom": -81}, "notes_on_the_results": {"notes": ["The crystal lies 36 meV per atom above another structure of this formula, one from OQMD in space group I4/mmm. That structure has a formation energy of −0.951 eV per atom and 14.0 Å³ per atom, and is listed with 4 atoms in its primitive cell. On its own mesh of k-points, that structure's gap is zero in r²SCAN.", "No lower state came from starting with parallel or opposed spins."]}, "run_times": {"relaxation_and_ground_state": ["The learned potential PET-MAD, first guess at the structure, which DFT may not use (4 atoms): 15 s on 4 vCPUs (AMD EPYC).", "r²SCAN single point, 15 runs: from 3 s (4 atoms, 8×8×8 k-mesh, light settings) to 10 s (8 atoms, 256 k-points, spin-polarised, light settings) on 4 vCPUs (AMD EPYC), summing to 89 s.", "r²SCAN relaxation, 2 runs (4 atoms): 5 s (9×9×9 k-mesh, 4 steps) and 12 s (16×16×16 k-mesh, 5 steps) on 4 vCPUs (AMD EPYC).", "r²SCAN single point with band energies (4 atoms, 9×9×9 k-mesh, bands at 132 k-points): 6 s on 4 vCPUs (AMD EPYC).", "Together these used 8.5 vCPU-minutes."]}}